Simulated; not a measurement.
{"formula": "Cu", "space_group": "Fm-3m", "property": "the elastic constants, and the bulk, shear and Young's moduli", "method": {"name": "small strains, starting from the crystal as relaxed in vdW-DF3-opt2", "program": "VASP 6.6.1", "run_in": "vdW-DF3-opt2", "as_run": ["VASP strained the relaxed crystal, in vdW-DF3-opt2."], "in_general": "The cell is strained slightly along each independent direction, its atoms are relaxed, and the elastic constants are read from the stresses, in the ground state's own method and magnetic order. The moduli are Hill's means for a dense polycrystal at 0 K. They say how a perfect crystal gives at first, and nothing of when it yields or breaks. Our DFT code, VASP or ABINIT gives the forces and stresses, and our own scripts fit the constants to them. Outside our DFT code they also relax the atoms, and they correct VASP's stress for its cutoff."}, "notes": ["VASP strained the relaxed crystal, in vdW-DF3-opt2."], "values": {"bulk_modulus_in_GPa": 150, "shear_modulus_in_GPa": 53, "Young's_modulus_in_GPa": 142}, "structure": {"cell": {"a": 3.602}, "sites": [["Cu", "4a", 0, 0, 0]], "relaxed_in": "vdW-DF3-opt2", "starting_structure": "a measured one from the Crystallography Open Database"}, "notes_on_the_results": {"notes": ["Elastic constants in GPa (atoms relaxed under strains of about 2%): C₁₁ = 187, C₁₂ = 131, C₄₄ = 81.2.", "A polycrystal, by Hill's mean: bulk modulus 150 GPa, shear modulus 52.8 GPa, Young's modulus 142 GPa, Poisson's ratio 0.34."]}, "run_times": {"this_calculation": ["The learned potential PET-OMat, finite-difference Hessian to precondition DFT's relaxation, 2 runs (1 atom): 1 s each on 4 vCPUs (AMD EPYC).", "VASP, vdW-DF3-opt2 relaxation in a fixed cell for the elastic constants, 2 runs (1 atom, 32×32×32 k-mesh, 1 step): 86 to 89 s each on 16 vCPUs.", "Together these used 47 vCPU-minutes."]}}